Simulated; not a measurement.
{"step": "SiH2F* → SiH2* + F*", "face": "Ti₅Si₃(0001)", "about": "Part of a network of reactions for the thermal atomic layer deposition of Ti5Si3 on itself. The slab was cut from the crystal at rev-vdW-DF2's lattice (a = 7.444, c = 5.105 Å), and is 7.7 Å thick, with its lowest 53% of atoms held and Si and Ti outermost. In rev-vdW-DF2 it had the lowest surface energy of 13 endings of 3 low-index faces that aren't polar, each in its smallest cell, at chemical potentials midway between those of the film's equilibria with its two neighbouring solids. It's a magnet in rev-vdW-DF2, with up to 0.3 μB on an atom, and the learned potentials that proposed its structures take no spin. In rev-vdW-DF2's tests of this slab with Cl, CO and an adatom, a finer k-mesh than the energies' moved an energy of adsorption by up to 0.005 eV (0.2%), and more held layers by 0.08 eV (3.8%), where the percentages are of those energies' mean size. The moments lie in the slab's held underside, and the calculated crystal has none. They vary by a few μB a cell with the method and the k-mesh, at little cost in energy. r²SCAN+rVV10 would make the clean slab a stronger magnet, and 10 meV an atom lower than without spin, but that state isn't used.", "method": "Plane-wave PAW DFT in our DFT code. rev-vdW-DF2 made the structures and vibrations, from starts that learned potentials proposed, and r²SCAN+rVV10, optB88-vdW and RPBE are single points on those structures. optB88-vdW is close kin to rev-vdW-DF2, so their agreement shows little, and RPBE has no dispersion, so it binds large fragments too weakly. A star marks what is adsorbed. Each fragment is alone in its cell on a clean face, where a film that grows is crowded and rough. Energies are electronic, with no zero-point energy unless they say so. The slab is Ti54Si36, with its lowest 48 atoms held, in a cell of 1.44 nm² by 25 Å, with a dipole correction. Its k-mesh is 2×2 shifted for structures and 3×3 shifted for energies, which are extrapolated from a Gaussian smearing of 0.2 eV. Each energy had a search for lower electronic states. rev-vdW-DF2's also tested for a magnet, and the other methods have spin only where it found one. Wavenumbers are with the slab held still, so by the reduced mass the stretch of a bond to one of its atoms is too low, by up to about half where that atom is much the lighter. Reactants and products are each at their lowest found, and apart, from runs that aren't among those timed here. Atoms count as bonded within 1.22 times the sum of their covalent radii plus 0.1 Å, and hollows of different stacking aren't told apart.", "search": "The learned potential PET-MAD began 18 scans and 40 guesses with the bonds half made, and refined the lowest, which it also tried at 24 other places. Another learned potential climbed from 32 copies of the lowest tops. DFT tried 2 of the lowest paths, and a lower one may exist. Moves between sites and conformers are taken to be faster than the step. One calculator jumped between all these structures, which is the likely cause of any warning on its trajectory's energy.", "known_errors": ["Against 15 barriers of small molecules on Ru, Rh, Ir and NiAl, derived from measurements (three are those of functionals that match molecular beams, one of them RPBE), the mean absolute error was 0.41 eV (46% of the mean size) in rev-vdW-DF2, 0.50 (55%) in r²SCAN+rVV10, 0.35 (39%) in optB88-vdW and 0.16 (18%) in RPBE. On average rev-vdW-DF2 put the 7 from the gas 0.56 eV (77%) too low, the 5 splittings on the surface 0.29 eV (31%) too low and the 3 recombinations 0.28 eV (22%) too high. In rev-vdW-DF2, 29 differences between them of over 0.2 eV (0.87 on average) were 58% off, and 86% had the right sign. So rev-vdW-DF2 missed our pass mark (0.2 eV and 25%, with differences under 50% off and 85% right in sign). RPBE met it. Trends between faces are barely tested. No measured case had a halogen, a precursor or a large ligand, or was on Mo or a silicide.", "A random 162 steps were searched again on PET-MAD alone, about three times as hard and from another seed. In rev-vdW-DF2 its top was over 0.1 eV lower (about 14% of a typical barrier) in 24, and that much higher in 11. Only 10 of the lower ones were converged saddles that lead to the products, and those were at most 0.5 eV lower.", "As a test of the program alone, VASP made r²SCAN+rVV10 single points on the same structures for 1099 steps of smaller fragments without spin. Its barriers differed from our DFT code's by a mean 0.004 eV (0.6% of their mean size), and by at most 0.03."], "outcome": "The top is a saddle that was converged on DFT's forces, with a negative curvature along its mode. DFT relaxations from its two sides gave the structures before and after it. Those could stop at 0.05 eV/Å, so either may be a shelf and no true minimum.", "top_above_the_reactants_eV": {"rev-vdW-DF2": 0.42, "r²SCAN+rVV10": 0.5, "optB88-vdW": 0.4, "RPBE": 0.46, "range": "0.10 eV, 22% of their mean size (0.10 eV without RPBE)"}, "reaction_energy_eV": {"rev-vdW-DF2": -0.76, "r²SCAN+rVV10": -0.79, "optB88-vdW": -0.77, "RPBE": -0.46, "range": "0.33 eV, 47% of their mean size (0.03 eV without RPBE)", "signs": "agree"}, "rates": {"about": "By transition-state theory, at kT/h over the highest in free energy of the top and the two sides, with no tunnelling, diffusion or count of equivalent paths. Where two fragments meet, a constant is per site, and is to be multiplied by both coverages. The adsorbate's atoms vibrate harmonically on a rigid slab, with imaginary modes and those under 50 cm⁻¹ raised to that, which understates the entropy of what is loosely bound.", "°C": [200, 300, 400], "forward": {"rev-vdW-DF2_zero_point_change_to_the_top_eV": -0.04, "rev-vdW-DF2_prefactor_over_the_top_at_300_°C_per_s": "5.7e+12", "log10_rate_constant_per_s": {"rev-vdW-DF2": [8.6, 9.4, 9.9], "r²SCAN+rVV10": [7.8, 8.7, 9.4], "optB88-vdW": [8.9, 9.6, 10.1], "RPBE": [8.2, 9.1, 9.7], "range": [1.1, 0.9, 0.7], "range_without_RPBE": [1.1, 0.9, 0.7]}}, "backward": {"rev-vdW-DF2_zero_point_change_to_the_top_eV": 0.01, "rev-vdW-DF2_prefactor_over_the_top_at_300_°C_per_s": "1.6e+13", "log10_rate_constant_per_s": {"rev-vdW-DF2": [0.5, 2.8, 4.3], "r²SCAN+rVV10": [-0.6, 1.9, 3.6], "optB88-vdW": [0.7, 2.9, 4.5], "RPBE": [3.3, 5.1, 6.3], "range": [3.9, 3.2, 2.7], "range_without_RPBE": [1.3, 1.0, 0.9]}}}, "in_rev-vdW-DF2": {"apart": {"SiH2F*": "Si to 3 Ti; H to 1 Ti (×2)", "F*": "F to 3 Ti", "SiH2*": "Si to 3 Ti; H to 1 Ti (×2)"}, "along_the_path": {"before": {"eV_against_the_top_on_the_structures_mesh": -0.31, "parting_F1–Si2_Å": 1.72, "bonded": "F to 1 Ti; Si to 3 Ti; H to 1 Ti"}, "top": {"eV_against_the_top_on_the_structures_mesh": 0.0, "parting_F1–Si2_Å": 2.34, "bonded": "F to 1 Ti; Si to 3 Ti; H to 1 Ti"}, "after": {"eV_against_the_top_on_the_structures_mesh": -0.04, "parting_F1–Si2_Å": 2.86, "bonded": "F to 1 Ti; Si to 1 Si and 3 Ti; H to 1 Ti"}}, "at_the_top": {"bonds_to_the_slab_Å": {"F1–Ti(s)": [1.87], "Si2–Ti(s)": [2.51, 2.53, 2.73], "H4–Ti(s)": [1.93]}, "own_bonds_Å": {"Si2–H3": 1.49, "Si2–H4": 1.58}, "bader_charge_e": -1.05, "bader_charges_e": {"F1": -0.7, "Si2": 0.9, "H3": -0.6, "H4": -0.65}, "work_function_eV": {"clean": 4.54, "with_it": 4.71}, "d_band_centre_of_the_bonded_atoms_when_clean_eV": 0.95, "moment_of_the_cell_μB": {"clean": 2.07, "with_it": 1.09}, "largest_move_of_a_slab_atom_Å": 0.35, "wavenumbers_cm-1": "132i 130 142 206 282 446 477 509 615 1246 1647 2137", "structure_Å": "F1 0.00 0.00 2.01; Si2 -0.10 2.31 1.65; H3 -0.42 2.38 3.10; H4 1.42 2.75 1.73; Ti(s) -0.12 0.02 0.15; Ti(s) -1.71 2.76 -0.25; Ti(s) 1.54 2.77 -0.20"}}, "doubts": ["Some of these results are doubtful; see the notes after them."], "notes_on_the_results": {"doubts": ["SiH2F* has no spin in r²SCAN+rVV10, which would make the slab a stronger magnet. Its energy includes rev-vdW-DF2's change with spin less the clean slab's, of -0.01 eV.", "SiH2F* had the program's warning on its electronic state: unconfirmed state.", "F* has no spin in r²SCAN+rVV10, which would make the slab a stronger magnet. Its energy includes rev-vdW-DF2's change with spin less the clean slab's, of -0.04 eV.", "F* had the program's warning on its electronic state: changed order, unconfirmed state.", "SiH2* has no spin in r²SCAN+rVV10, which would make the slab a stronger magnet. Its energy includes rev-vdW-DF2's change with spin less the clean slab's, of -0.01 eV.", "SiH2* had the program's warning on its electronic state: unconfirmed state.", "The top has no spin in r²SCAN+rVV10, which would make the slab a stronger magnet. Its energy includes rev-vdW-DF2's change with spin less the clean slab's, of -0.01 eV.", "The top had the program's warning on its electronic state: unconfirmed state."]}, "run_times": ["a search for a fragment's poses with the learned potential PET-MAD (94 atoms): 184 s on 16 vCPUs (AMD EPYC).", "a search for a step's saddles with the learned potential PET-MAD (94 atoms): 1,021 s on 16 vCPUs (AMD EPYC).", "rev-vdW-DF2 search for a saddle and its ends in our DFT code, with the learned potential PET-MAD choosing the steps, 2 runs (94 atoms): 1,337 to 2,340 s each on 16 vCPUs (AMD EPYC, Intel Xeon).", "rev-vdW-DF2 relaxation of a slab in our DFT code (90 atoms): 360 s on 16 vCPUs (AMD EPYC).", "rev-vdW-DF2 single point on a slab in our DFT code, with a search for lower electronic states, 5 runs (90 to 94 atoms): 38 to 9,352 s each on 16 vCPUs (AMD EPYC, Intel Xeon).", "r²SCAN+rVV10 single point on a slab in our DFT code, with a search for lower electronic states, 2 runs (90 to 94 atoms): 334 to 379 s each on 16 vCPUs (Intel Xeon).", "optB88-vdW single point on a slab in our DFT code, with a search for lower electronic states, 2 runs (90 to 94 atoms): 889 to 1,869 s each on 16 vCPUs (AMD EPYC, Intel Xeon).", "RPBE single point on a slab in our DFT code, with a search for lower electronic states, 2 runs (90 to 94 atoms): 1,175 to 2,551 s each on 16 vCPUs (AMD EPYC, Intel Xeon).", "searches for saddles and their ends with a learned potential, and not DFT (94 atoms): 19 s on one shared H100.", "rev-vdW-DF2 force constants of an adsorbate by finite differences in our DFT code (94 atoms): 2,174 s on 16 vCPUs (Intel Xeon)."]}